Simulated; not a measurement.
{"material": "amorphous SiO₂/largely crystalline HfO₂ with an oxide layer of 75% Pb and 25% V", "family": "dipole layers between amorphous silica and largely crystalline hafnia", "design": {"dopant": "Pb", "codopant": "V", "share": 25}, "added_cations_1e14_per_cm2": {"Pb": 5.44, "V": 1.81}, "method": "Learned potentials made this structure. NEP89 quenched the two films, and PET-MAD relaxed them, and then, with every mass set to 25 u, melted the middle of the stack at 5000 K, held it at 3200 K for 4.5 ps, cooled it to 1400 K in 9 ps and then to 100 K, and relaxed it. r²SCAN at 500 eV (PAW, Γ point, dipole correction) then relaxed it for up to 12 steps, towards 0.12 eV/Å. Atoms tagged 0 stayed where the potentials put them, and those tagged 2 moved as one body. The undoped stacks' and crystalline oxides' values were calculated beforehand in the DFT code, with the same PAW files. A threshold shift is the vacuum step of a blank, which is the same stack with a layer of HfO₂, less this stack's.", "check_against_measurements": "This method missed its check: for six elements, differences between mean shifts were 0.32 V off, where 0.25 was allowed and predicting no change gives 0.44. That supports a large change's direction, and not its size. The other quantities are unchecked. No measured shift was compared for Pb. No measured shift was compared for V.", "limits": "There is no silicon channel, gate metal or fixed charge, and the layer was put at the interface by hand. The potentials have no explicit long-range electrostatics. PET-MAD's energies favour large dipoles more than r²SCAN's do, so it probably exaggerates differences between layers. The slab's free faces can set its gap. The melt's height is fixed by an assumed volume for each oxide, which the added thickness mostly repeats.", "note": "This is one small glass. Its step scatters from glass to glass by 0.6 to 1.2 V, depending on the layer, so only the mean of many is a prediction. A state's shares are as the DFT code divides it among the atoms, and another division would give other shares.", "zero_of_the_shifts": "The blank only adds HfO₂ to HfO₂, which should shift nothing, yet its vacuum step lies 0.26 ± 0.05 V from that of the stack with no layer, for an unknown cause. So the zero of these shifts is unsure by about that much, and those from the blank were mostly more negative than the measured ones.", "threshold_shift_of_all_cells_V": {"mean": -0.784, "standard_error": 0.07, "cells": 127, "mean_from_the_stack_with_no_layer": -0.523}, "r2SCAN": {"vacuum_step_hafnia_less_silica_eV": -1.212, "slab_gap_eV": 2.858, "highest_filled_state_shares": {"Si": 0.0, "O": 0.75, "Hf": 0.03, "Pb": 0.19, "V": 0.01}, "lowest_empty_state_shares": {"Si": 0.0, "O": 0.28, "Hf": 0.03, "Pb": 0.04, "V": 0.65}, "threshold_shift_V": -0.87, "largest_force_left_eV_per_angstrom": 0.229, "dopants": {"Pb": {"effective_coordination_number": 2.89, "oxygen_bond_angstrom": 2.316, "share_of_its_oxygens_on_Si": 0.18, "share_of_its_oxygens_on_Hf": 0.76}, "V": {"effective_coordination_number": 3.97, "oxygen_bond_angstrom": 1.72, "share_of_its_oxygens_on_Si": 0.12, "share_of_its_oxygens_on_Hf": 0.75}}, "Si_O_Si_bridges": 43, "oxygens_on_one_Si": 10, "O_O_bonds": 0}, "structure_from_the_learned_potentials": {"cell_angstrom": [10.5, 10.5, 30.0], "elements": "Si Si Si O O Si O Si O O O O O Si O Si O Si O O O Si O O Si O O O O O Si Si Si O Si Si O Si O O O O Si O Si O O O O O Si Si O O O Si Si O O O Si O O Si O O O O O O O O Hf O O O Hf O O O O O O O O O O O Hf Hf O O O O Hf O Hf Hf Hf Hf Hf O O O O Hf O Hf O Hf Hf O O O O Hf O O Hf O Hf Hf Hf O O Hf Hf O Hf Hf O O O O Hf O O O O O O O O O O O O O O Pb O V V Pb Pb O Pb Pb O O Pb O O", "tags": "1000001001111010101000100000111111001100000110100011111111101111011010001222122122122221111112211121212112121222112111222112211122122121112212211111111111111111111", "positions_angstrom": [[8.716, 0.381, 15.592], [4.351, 6.326, 8.988], [2.448, 8.462, 8.139], [2.838, 4.144, 6.299], [7.627, 9.33, 5.441], [5.653, 1.527, 7.888], [5.02, 0.871, 9.224], [7.677, 0.293, 6.135], [6.146, 0.677, 6.569], [9.708, 3.902, 13.321], [7.574, 9.776, 15.295], [3.986, 6.178, 10.572], [7.042, 3.347, 16.341], [7.079, 5.138, 6.241], [8.163, 9.63, 11.319], [1.261, 4.443, 6.548], [2.398, 4.08, 10.446], [0.442, 7.311, 6.489], [4.387, 9.68, 11.152], [1.574, 8.473, 6.755], [0.241, 3.421, 5.747], [9.214, 2.897, 6.064], [8.28, 7.353, 12.673], [8.537, 1.519, 5.404], [8.112, 7.9, 6.071], [5.745, 7.101, 8.829], [7.882, 7.853, 7.692], [10.353, 6.924, 7.94], [10.349, 3.494, 10.651], [0.27, 10.344, 11.515], [0.292, 7.275, 9.481], [9.244, 0.357, 11.202], [8.466, 8.001, 11.228], [0.603, 5.899, 10.227], [7.291, 6.694, 8.681], [4.309, 4.074, 6.977], [5.847, 1.201, 15.846], [6.768, 2.351, 15.088], [3.362, 9.729, 8.487], [4.557, 2.524, 7.289], [8.149, 4.062, 5.679], [8.451, 0.153, 7.553], [8.473, 1.536, 8.422], [9.922, 8.047, 10.57], [3.808, 0.02, 9.849], [7.405, 5.312, 7.833], [1.512, 8.32, 9.43], [3.285, 7.091, 8.053], [7.002, 2.208, 8.491], [9.685, 7.836, 5.637], [4.228, 10.298, 12.685], [10.166, 2.861, 12.177], [7.78, 6.892, 10.201], [2.387, 5.702, 12.666], [9.044, 1.663, 12.149], [1.624, 0.687, 11.829], [4.679, 2.832, 13.154], [9.17, 1.029, 9.752], [2.581, 10.39, 12.911], [4.376, 4.826, 8.412], [3.227, 5.03, 11.495], [7.839, 5.829, 17.889], [6.174, 3.081, 13.783], [0.939, 4.372, 9.808], [0.984, 4.418, 8.168], [2.523, 0.833, 10.46], [4.993, 9.518, 13.878], [9.368, 2.627, 7.662], [3.655, 2.791, 14.406], [7.318, 6.586, 5.506], [1.026, 5.926, 5.911], [5.529, 4.662, 6.051], [1.134, 3.157, 20.543], [3.834, 6.425, 22.773], [6.321, 1.179, 24.532], [3.834, 9.925, 22.775], [3.743, 4.15, 18.967], [6.363, 6.426, 22.575], [1.116, 6.421, 22.596], [7.984, 2.562, 19.166], [6.32, 4.677, 24.529], [3.521, 1.172, 24.593], [6.664, 8.035, 16.926], [8.761, 8.173, 24.595], [1.075, 4.672, 24.552], [6.321, 8.182, 24.525], [9.09, 2.918, 22.781], [4.714, 1.353, 12.513], [6.427, 9.815, 20.296], [6.141, 6.1, 16.824], [2.423, 4.783, 20.38], [9.786, 4.312, 16.807], [5.069, 4.558, 20.906], [6.363, 9.932, 22.571], [2.372, 6.422, 24.176], [4.663, 4.977, 15.793], [9.639, 1.104, 19.104], [6.63, 1.708, 17.774], [10.208, 1.17, 23.076], [6.49, 3.104, 20.548], [7.614, 9.924, 24.16], [0.111, 1.309, 20.894], [1.117, 9.924, 22.595], [5.175, 5.824, 18.647], [7.596, 4.867, 20.369], [2.372, 2.921, 24.175], [10.497, 6.145, 18.583], [10.205, 4.67, 23.078], [5.161, 8.178, 20.922], [7.613, 6.423, 24.162], [2.372, 9.923, 24.176], [9.09, 9.921, 22.779], [7.423, 7.921, 19.824], [5.632, 1.164, 20.887], [6.365, 2.922, 22.573], [0.894, 5.68, 16.76], [4.55, 7.571, 16.048], [8.269, 10.43, 19.945], [7.613, 2.92, 24.162], [3.521, 8.172, 24.592], [4.952, 4.675, 23.056], [9.167, 4.611, 18.993], [6.197, 6.432, 20.331], [1.118, 2.917, 22.593], [3.836, 2.924, 22.777], [8.954, 4.65, 15.049], [5.667, 9.519, 15.883], [8.532, 0.855, 17.2], [4.951, 8.176, 23.054], [4.953, 1.175, 23.056], [8.241, 1.746, 14.758], [1.076, 8.174, 24.553], [8.759, 4.67, 24.593], [2.59, 5.269, 17.743], [10.206, 8.173, 23.078], [10.23, 4.633, 20.89], [10.202, 6.149, 15.035], [0.006, 2.998, 18.875], [1.077, 1.174, 24.553], [8.763, 1.169, 24.594], [0.789, 0.232, 18.284], [9.091, 6.422, 22.783], [3.52, 4.674, 24.591], [5.918, 10.396, 18.298], [4.403, 4.048, 12.127], [1.667, 7.536, 16.114], [2.795, 2.363, 19.702], [3.46, 2.909, 17.15], [1.78, 4.394, 15.421], [6.283, 6.657, 13.234], [10.215, 10.46, 15.3], [3.116, 8.216, 16.805], [3.369, 3.889, 15.788], [1.507, 0.938, 16.171], [1.601, 6.77, 20.2], [3.472, 9.875, 16.423], [8.659, 8.079, 17.971], [0.895, 7.17, 13.398], [1.126, 2.113, 12.448], [7.264, 5.762, 15.012], [2.508, 0.107, 19.768], [3.067, 8.133, 18.452], [5.467, 2.96, 18.807]]}, "structure_after_r2SCAN": {"cell_angstrom": [10.5, 10.5, 30.0], "elements": "Si Si Si O O Si O Si O O O O O Si O Si O Si O O O Si O O Si O O O O O Si Si Si O Si Si O Si O O O O Si O Si O O O O O Si Si O O O Si Si O O O Si O O Si O O O O O O O O Hf O O O Hf O O O O O O O O O O O Hf Hf O O O O Hf O Hf Hf Hf Hf Hf O O O O Hf O Hf O Hf Hf O O O O Hf O O Hf O Hf Hf Hf O O Hf Hf O Hf Hf O O O O Hf O O O O O O O O O O O O O O Pb O V V Pb Pb O Pb Pb O O Pb O O", "tags": "1000001001111010101000100000111111001100000110100011111111101111011010001222122122122221111112211121212112121222112111222112211122122121112212211111111111111111111", "positions_angstrom": [[8.992, -0.013, 15.265], [4.351, 6.326, 8.988], [2.448, 8.462, 8.139], [2.838, 4.144, 6.299], [7.627, 9.33, 5.441], [5.653, 1.527, 7.888], [5.019, 0.868, 9.219], [7.677, 0.293, 6.135], [6.146, 0.677, 6.569], [9.596, 3.865, 13.262], [7.807, 9.384, 15.228], [3.994, 6.179, 10.559], [7.585, 3.085, 15.714], [7.079, 5.138, 6.241], [8.163, 9.682, 11.16], [1.261, 4.443, 6.548], [2.43, 4.049, 10.447], [0.442, 7.311, 6.489], [4.314, 9.572, 11.068], [1.574, 8.473, 6.755], [0.241, 3.421, 5.747], [9.214, 2.897, 6.064], [8.154, 7.507, 12.639], [8.537, 1.519, 5.404], [8.112, 7.9, 6.071], [5.745, 7.101, 8.829], [7.882, 7.853, 7.692], [10.353, 6.924, 7.94], [10.355, 3.564, 10.613], [0.277, 10.343, 11.538], [0.312, 7.281, 9.478], [9.284, 0.37, 11.107], [8.447, 8.05, 11.185], [0.727, 5.934, 10.222], [7.291, 6.694, 8.681], [4.309, 4.074, 6.977], [6.178, 1.072, 15.453], [7.172, 2.029, 14.533], [3.362, 9.729, 8.487], [4.557, 2.524, 7.289], [8.149, 4.062, 5.679], [8.451, 0.153, 7.553], [8.473, 1.536, 8.422], [9.928, 8.012, 10.584], [3.795, 0.021, 9.828], [7.405, 5.312, 7.833], [1.5, 8.356, 9.42], [3.285, 7.091, 8.053], [7.002, 2.208, 8.491], [9.685, 7.836, 5.637], [4.279, 10.269, 12.568], [10.13, 2.886, 12.102], [7.795, 6.895, 10.184], [2.517, 5.664, 12.676], [9.001, 1.727, 11.933], [1.628, 0.711, 11.81], [4.915, 2.729, 12.878], [9.334, 1.001, 9.64], [2.635, 10.456, 12.892], [4.376, 4.826, 8.412], [3.302, 4.988, 11.473], [8.142, 5.587, 17.162], [6.491, 2.818, 13.315], [0.988, 4.395, 9.8], [0.984, 4.418, 8.168], [2.513, 0.848, 10.435], [5.102, 9.513, 13.719], [9.368, 2.627, 7.662], [3.978, 2.643, 14.183], [7.318, 6.586, 5.506], [1.026, 5.926, 5.911], [5.529, 4.662, 6.051], [1.484, 3.061, 20.131], [4.211, 6.346, 22.349], [6.698, 1.099, 24.108], [4.211, 9.845, 22.35], [4.076, 4.052, 18.531], [6.741, 6.346, 22.151], [1.494, 6.342, 22.172], [8.358, 2.454, 18.738], [6.698, 4.597, 24.105], [3.899, 1.092, 24.169], [6.697, 7.963, 16.974], [9.138, 8.094, 24.171], [1.453, 4.592, 24.128], [6.698, 8.102, 24.101], [9.468, 2.839, 22.357], [4.789, 1.278, 12.184], [6.786, 9.72, 19.882], [6.274, 6.073, 16.489], [2.725, 4.753, 19.861], [10.094, 4.127, 16.45], [5.428, 4.446, 20.514], [6.74, 9.853, 22.147], [2.75, 6.343, 23.752], [4.929, 4.746, 15.612], [10.034, 0.98, 18.698], [7.042, 1.682, 17.298], [10.586, 1.09, 22.651], [6.837, 3.023, 20.103], [7.991, 9.844, 23.736], [0.428, 1.235, 20.482], [1.495, 9.844, 22.171], [5.444, 5.713, 18.327], [7.914, 4.794, 19.829], [2.75, 2.841, 23.751], [10.79, 6.017, 18.102], [10.583, 4.59, 22.654], [5.507, 8.128, 20.486], [7.991, 6.343, 23.738], [2.75, 9.843, 23.752], [9.468, 9.842, 22.355], [7.825, 7.747, 19.483], [6.0, 1.072, 20.437], [6.743, 2.842, 22.149], [1.146, 5.461, 16.273], [4.811, 7.485, 15.589], [8.609, 10.29, 19.454], [7.991, 2.84, 23.738], [3.898, 8.093, 24.168], [5.329, 4.595, 22.632], [9.512, 4.467, 18.526], [6.506, 6.357, 19.975], [1.495, 2.837, 22.169], [4.214, 2.844, 22.353], [8.9, 4.737, 14.949], [5.888, 9.453, 15.813], [8.913, 0.711, 16.782], [5.328, 8.097, 22.63], [5.331, 1.095, 22.631], [8.48, 1.153, 14.237], [1.454, 8.094, 24.129], [9.137, 4.59, 24.169], [2.908, 5.025, 17.187], [10.584, 8.093, 22.654], [10.593, 4.564, 20.453], [10.314, 6.138, 14.812], [0.379, 2.883, 18.464], [1.455, 1.095, 24.128], [9.141, 1.09, 24.17], [1.158, 0.152, 17.833], [9.468, 6.342, 22.359], [3.897, 4.594, 24.166], [6.213, 10.404, 17.839], [4.554, 4.016, 11.971], [1.958, 7.363, 15.576], [3.198, 2.294, 19.403], [3.646, 2.634, 16.858], [1.978, 4.111, 15.02], [6.096, 6.853, 13.02], [10.469, 9.989, 14.962], [3.335, 8.019, 16.386], [3.57, 3.71, 15.566], [1.705, 0.749, 15.614], [1.742, 6.684, 19.788], [3.664, 9.74, 16.28], [8.911, 7.939, 17.508], [1.015, 7.248, 13.214], [1.078, 2.123, 12.421], [7.22, 5.838, 14.658], [3.133, 0.078, 18.983], [3.258, 7.717, 17.996], [5.856, 2.918, 18.323]]}, "run_times": ["melt and quench of 2 cells with the learned potential PET-MAD, 64 runs (163 atoms): 3,244 to 5,828 s each on 4 vCPUs (AMD EPYC, Intel Xeon).", "r²SCAN relaxation, 127 runs (163 atoms): 108 to 819 s each on 16 vCPUs (AMD EPYC, Intel Xeon).", "HSE06 single point, 4 runs (163 atoms): 756 to 891 s each on 16 vCPUs (AMD EPYC)."]}